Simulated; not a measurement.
{"formula": "Ti5Si4", "space_group": "Pnma", "property": "electric field gradients and quadrupole couplings", "method": {"name": "r²SCAN", "program": "dft", "known_error": "In our tests on 74 crystals, 83 quadrupole couplings of various elements lay typically 10% from the measured ones, and within 25% four times in five, though small ones can be far off."}, "notes": ["The gradients are for atoms at rest. Vzz is the tensor's principal value of largest size. A coupling is the size of eQVzz/h, for the isotope's tabulated quadrupole moment Q (Stone, IAEA, INDC(NDS)-0833, 2021). A site's number counts its element's sites in the structure's order."], "caution": "Some of these results are doubtful; see the notes after them.", "structure": {"cell": {"a": 6.488, "b": 12.639, "c": 6.62}, "sites": [["Ti", "4c", 0.1642, 0.25, 0.0039], ["Ti", "8d", 0.0018, 0.0958, 0.6768], ["Ti", "8d", 0.1595, 0.6261, 0.8271], ["Si", "4c", 0.0395, 0.25, 0.3926], ["Si", "4c", 0.2996, 0.25, 0.6426], ["Si", "8d", 0.1743, 0.0381, 0.0339]], "relaxed_in": "r²SCAN", "starting_structure": "a calculated one from the Materials Cloud three-dimensional crystals database, as copied in the data set Massive Atomic Diversity"}, "values": {"sites": {"Ti1": {"Vzz_1e21_V_per_m2": -1.66, "asymmetry": 0.96, "Vzz_axis": "towards a neighbouring Si", "isotope": "49Ti", "quadrupole_coupling_size_MHz": 9.93, "highest_NQR_line_MHz": 1.92}, "Ti2": {"Vzz_1e21_V_per_m2": -1.4, "asymmetry": 0.15, "Vzz_axis": "towards a neighbouring Si", "isotope": "49Ti", "quadrupole_coupling_size_MHz": 8.38, "highest_NQR_line_MHz": 1.79}, "Ti3": {"Vzz_1e21_V_per_m2": -2.27, "asymmetry": 0.89, "Vzz_axis": "at 20° to its shortest bond (to Si)", "isotope": "49Ti", "quadrupole_coupling_size_MHz": 13.6, "highest_NQR_line_MHz": 2.66}, "Si1": {"Vzz_1e21_V_per_m2": 1.9, "asymmetry": 0.37}, "Si2": {"Vzz_1e21_V_per_m2": 2.39, "asymmetry": 0.99}, "Si3": {"Vzz_1e21_V_per_m2": -3.23, "asymmetry": 0.36}}}, "ground_state": {"method": "r²SCAN", "program": "dft", "energy_above_hull_meV_per_atom": 0, "magnetic_order": "none"}, "notes_on_the_results": {"notes": ["At Si1, Si2 and Si3, a coarser mesh of k-points may change the gradient by up to a quarter, or by 0.04 × 10²¹ V/m² where it is small.", "Where the asymmetry is near 1, Vzz's sign and axis say little."]}, "run_times": {"this_property": ["r²SCAN single point with electric field gradients, 2 runs (36 atoms): 11 s (100 k-points) and 22 s (180 k-points) on 16 vCPUs (AMD EPYC)."]}}